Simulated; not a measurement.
{"formula": "LuFeH5", "space_group": "Cmcm", "property": "band gap", "method": {"name": "HSE06, without phonons or spin–orbit coupling, but for the values that name the coupling", "program": "dft", "known_error": "In our tests on eight compounds of Cr, Fe, Co or Ni without moments, HSE06's gap was always wider than the measured one, by 0.5 to 2.3 eV, about as much as it lay above plain r²SCAN's."}, "notes": ["If this gap lies between the filled and the empty d levels of Fe, HSE06 may overstate it, since in pyrite it sets such levels over 1 eV farther apart than GW does (Zhang and Jiang, 2021, Front. Chem. 9, 747972).", "Coordinates of k are in the reciprocal axes of the conventional cell."], "structure": {"cell": {"a": 4.489, "b": 7.885, "c": 5.792}, "sites": [["Lu", "4c", 0, 0.3318, 0.25], ["Fe", "4a", 0, 0, 0], ["H", "4c", 0, 0.8986, 0.25], ["H", "16h", 0.2471, 0.3755, 0.5659]], "relaxed_in": "r²SCAN", "starting_structure": "a guess, made by putting other elements into another crystal's structure, and relaxing or resizing it with learned potentials"}, "values": {"band_gap_eV": 3.23, "gap_type": "direct", "valence_top_at": "zone-boundary point k = (0, 1, 0)", "conduction_bottom_at": "zone-boundary point k = (0, 1, 0)", "least_direct_gap_eV": 3.23, "band_gap_with_spin_orbit_eV": 3.23}, "ground_state": {"method": "r²SCAN", "program": "dft", "energy_above_hull_meV_per_atom": 0, "band_gap_eV": 1.5, "magnetic_order": "none"}, "notes_on_the_results": {"notes": ["Spin–orbit coupling doesn't change the gap in r²SCAN on this structure, and so is taken not to change HSE06's."]}, "run_times": {"this_property": ["HSE06 single point with band energies (14 atoms, 90 k-points, bands at 9 k-points): 15 s on 16 vCPUs (AMD EPYC).", "r²SCAN+SOC single point with band energies (14 atoms, 90 k-points, with a search for the band edges over many further k-points): 11 s on 16 vCPUs (AMD EPYC).", "Together these used 6.9 vCPU-minutes.", "Of these, the runs added for a study of the band edges with spin–orbit coupling (methods run: r²SCAN+SOC) used 2.9 vCPU-minutes.", "A calculation may also rest on runs that weren't added for it."]}}